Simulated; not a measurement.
{"formula": "FePd2Pt", "space_group": "P4/mmm", "property": "optical response and colour of a metal", "method": {"name": "r²SCAN", "program": "dft", "known_error": "In our tests on 21 metals, its reflectance near 633 nm missed the measured one by 4 percentage points in the median, but by 19 to 28 in copper, TiN and AuAl₂, and in an earlier test by 38 in VN."}, "notes": ["The spectrum is that of independent particles, without local fields or spin–orbit coupling. The free electrons' damping isn't calculated, but taken as 0.1 eV. The transitions between bands are smeared by 0.1 eV, and their lifetimes, which would smooth peaks and dips, are left out.", "A reflectance is a flat surface's at normal incidence, and the colour is that of its mirror reflection in daylight. They and ε are means over polarisations. The film is free-standing and has that mean ε, and the sunlight is AM1.5G. The sphere is far smaller than the wavelength, and a value for a range is a mean over photon energy.", "These are the figures of the magnetic order that is given, and can change much with that order. The plasma energy and colour can be far off if the moments are false.", "The lowest plasmon is taken as the first energy at which ε₁ rises through zero with an ε₂ under 2, or under 5 if that zero is sharp. The strongest peak of energy loss can lie far higher. Over 8 eV ε₁ often grazes zero, so the plasmon can be many eV wide, and another zero could have counted. Its energy hasn't been tested against measurement.", "The remaining notes are on the crystal's structure and ground state.", "r²SCAN puts the magnetic metals Cr, Fe and Co too low in energy beside many of their compounds, so one that has been made can seem unstable, most of all where that element is among its competing phases.", "r²SCAN can give a metal moments that are too large, or that the real one lacks, and can choose the wrong order."], "caution": "The crystal's structure or ground state is in some doubt; see the notes after the results.", "values": {"unscreened_plasma_energy_of_free_electrons_eV": 6.7, "least_unscreened_plasma_energy_over_polarisations_eV": 4.64, "polarisation_of_plasmon_and_onset": "across c", "lowest_plasmon_eV": 23.58, "interband_onset_eV": null, "reflectance_percent": {"450 nm": 64, "550 nm": 68, "633 nm": 70, "650 nm": 70}, "permittivity_at_633_nm": {"ε1": -15, "ε2": 25}, "interband_ε2": {"0.5 eV": 49, "0.75 eV": 44, "1 eV": 46, "1.25 eV": 36, "1.5 eV": 34, "2 eV": 24, "3 eV": 12, "5 eV": 5.2}, "plasmonic_quality_−ε1/ε2_at_633_nm": 0.58, "colour_CIELAB": {"L*": 86, "a*": 0, "b*": 3, "C*": 3}, "sunlight_absorbed_by_an_opaque_piece_percent": 28, "daylight_through_a_10_nm_film_percent": 18, "width_of_hyperbolic_range_eV": 0.0, "absorption_of_a_small_sphere_in_water_um2_per_um3": {"400 to 700 nm": 13, "700 to 1350 nm": 3.2}, "mean_interband_ε2_from_800_to_2500_nm": 42}, "structure": {"cell": {"a": 2.731, "c": 7.734}, "sites": [["Fe", "1a", 0, 0, 0], ["Pd", "2h", 0.5, 0.5, 0.2328], ["Pt", "1b", 0, 0, 0.5]], "relaxed_in": "r²SCAN", "starting_structure": "a calculated one from the Alexandria database"}, "ground_state": {"method": "r²SCAN", "program": "dft", "energy_above_hull_meV_per_atom": 77, "magnetic_order": "ferromagnetic", "kind_of_order_is_decided_in_this_method": false}, "notes_on_the_results": {"notes": ["The free electrons' plasma energy is 6.70 eV (7.5 across c and 4.6 along c). The plasmon is given for light polarised across c, where the crystal conducts best. That polarisation's ε₁ first rises through zero at 7.99 eV, but with an ε₂ of 2.6 that is too damped to count as a plasmon. With such a loss a zero counts only if its width is under a fifth of its energy, and this one's width is 4.75 eV. The lowest zero that is sharp, or has little loss, is the plasmon at 23.58 eV.", "For light polarised across c, the ε₂ of the transitions between bands is already over 1 at 0.3 eV, the lowest energy that is looked at, so no onset is given. A clear window, in which it stays under 1 just above the plasmon, is looked for only where the plasmon lies under 5 eV.", "The absorption of a small sphere of it in water has no strong, clear peak between 0.5 and 5 eV, but rises to 101 μm² per μm³ by 5 eV. The sphere's plasmon needs ε₁ near −3.5 and a small ε₂.", "From 0.67 eV to 0.97 eV, ε₁ is negative for one polarisation and positive for another. But to count as hyperbolic it has to be larger in size than ε₂ in both, and no such range is 0.05 eV wide. Within that stretch it comes nearest at 0.80 eV, where ε is −67 + 48i across c and 7.6 + 65i along c.", "The remaining notes are on the crystal's structure and ground state.", "The magnetic order is undecided, since the lowest states are too close to rank with confidence."]}, "run_times": {"this_property": ["r²SCAN single point with independent-particle optics (4 atoms, 3,468 k-points, 1,734-point k-mesh for the optics, 78 bands, k·p interpolation between the k-points, spin-polarised): 3.4 min on 4 vCPUs (Intel Xeon)."]}}